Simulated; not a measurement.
{"formula": "GaTaO4", "space_group": "P2/c", "property": "point defect", "of": {"defect": "interstitial Ta"}, "method": {"name": "DD-RSH-CAM supercell at one k-point, with the atoms relaxed from where r²SCAN left them after a search in PBEsol, and corrected for its size, with r²SCAN's changes of energy in a larger supercell of 192 atoms", "program": "VASP 6.6.1, with our DFT code for the band gap and the permittivities, and pydefect 0.10.1 for the correction", "known_error": "This sort of defect wasn't checked systematically, but donors' levels deeper than 0.1 eV were 0.4 eV from measured ones on average, and anion vacancies' 0.2 eV; those tests had no larger supercell and no relaxation in the hybrid."}, "notes": ["Charges from +5 to −3 were calculated, in a supercell of 96 atoms whose images lie 10.7 Å apart. There, at one mean-value k-point, away from Γ, VASP relaxed 49 defect structures with PBEsol, and then, with r²SCAN, the best at each charge that the defect held. A relaxation stops, often at its first step in the second functional, once it is predicted to gain under 4 meV more in the first or 8 meV in the second, and that gain is counted. One that runs out of steps may have up to 50 meV left. The size correction (after Kumagai and Oba) uses a static permittivity of 19 to 26 by axis.", "The remaining notes are on the crystal's structure and ground state.", "In a wide-gap oxide of Ti, V, Nb, Ta, Mo or W, the gap in r²SCAN is typically 0 to 15% below the measured edge of absorption, by our tests."], "caution": "Some of these results are doubtful; see the notes after them.", "structure": {"cell": {"a": 4.595, "b": 5.574, "c": 4.966, "beta": 90.53}, "sites": [["Ga", "2e", 0, 0.1617, 0.25], ["Ta", "2f", 0.5, 0.6797, 0.25], ["O", "4g", 0.229, 0.1139, 0.9206], ["O", "4g", 0.2718, 0.386, 0.4194]], "relaxed_in": "r²SCAN", "starting_structure": "a calculated one from the Materials Cloud three-dimensional crystals database, as copied in the data set Massive Atomic Diversity"}, "values": {"host_band_gap_eV": 6.35, "stable_charges": [5, 4, 1, 0, -1, -2, -3], "transition_levels": [{"charges": "+5/+4", "above_valence_band_eV": 4.32, "below_conduction_band_eV": 2.03}, {"charges": "+4/+1", "above_valence_band_eV": 4.65, "below_conduction_band_eV": 1.7}, {"charges": "+1/0", "above_valence_band_eV": 5.15, "below_conduction_band_eV": 1.2}, {"charges": "0/-1", "above_valence_band_eV": 5.23, "below_conduction_band_eV": 1.12}, {"charges": "-1/-2", "above_valence_band_eV": 5.62, "below_conduction_band_eV": 0.73}, {"charges": "-2/-3", "above_valence_band_eV": 5.87, "below_conduction_band_eV": 0.49}], "capture_of_a_carrier": {"charge_before": 4, "captures": "hole", "zero_phonon_line_eV": 4.32, "relaxation_energy_eV": 0.95, "mean_phonon_energy_meV": 89, "huang_rhys_factor": 10.7, "classical_barrier_to_nonradiative_capture_eV": 2.98, "emission_peak_if_radiative_eV": 3.37, "emission_width_at_300_K_eV": 0.71}}, "ground_state": {"method": "r²SCAN", "program": "our DFT code", "energy_above_hull_meV_per_atom": 0, "magnetic_order": "none"}, "notes_on_the_results": {"notes": ["VASP then relaxed the perfect cell and nine of the defect's structures in DD-RSH-CAM, on the same lattice. The perfect cell's atoms moved by up to 0.02 Å, which gained 0.19 eV, and the defect's structures were given the same moves beforehand. The valence-band top is the perfect cell's highest level, moved by r²SCAN's step from its k-point to the true top. The gap of 6.35 eV is DD-RSH-CAM's by our DFT code on r²SCAN's structure, plus the 0.09 eV by which relaxing widened it at the cell's k-point. These values leave out spin–orbit coupling, which hardly changes the ground state's gap. DD-RSH-CAM's share of exact exchange falls from 100% at short range to 22% at long range, which is the inverse of the crystal's electronic permittivity, and is half way between at 0.3 Å. Where a band edge is made of d levels whose shell isn't full, DD-RSH-CAM's gap can be far too wide: by 1 to 3 eV in the monoxides from MnO to NiO (Liu et al., 2020, J. Phys.: Condens. Matter 32, 015502). In our tests it is 0.7 eV too wide in TiO₂, whose shell is empty, and in LiCoO₂, whose cobalt has no moment, it is 6.5 eV where HSE06 gives 4.2.", "With r²SCAN, VASP also relaxed the states that are stable or nearly so in a larger supercell, of 192 atoms whose images lie 13.5 Å apart, and corrected them likewise. That changed their energies by +0.33 eV at +5, +0.19 eV at +4, −0.04 eV at +3, −0.08 eV at +2, −0.08 eV at +1, −0.13 eV at 0, −0.17 eV at −1, −0.19 eV at −2 and −0.26 eV at −3. DD-RSH-CAM wasn't run in that cell, and its energies at those charges are given the same changes. A still larger cell might move a level by up to as much again, either way.", "As the Fermi level rises through the gap, the defect's charge goes from +5 to +4, then +1, then 0, then −1, then −2, then −3. (+5/+4) lies 4.32 eV above the valence-band top and 2.03 eV below the conduction-band bottom. (+4/+1) lies 4.65 eV above the valence-band top and 1.70 eV below the conduction-band bottom. It takes more than one electron at once (negative U), and there the charge +3 lies 0.26 eV higher and +2 lies 0.14 eV higher. (+1/0) lies 5.15 eV above the valence-band top and 1.20 eV below the conduction-band bottom. (0/−1) lies 5.23 eV above the valence-band top and 1.12 eV below the conduction-band bottom. (−1/−2) lies 5.62 eV above the valence-band top and 0.73 eV below the conduction-band bottom. (−2/−3) lies 5.87 eV above the valence-band top and 0.49 eV below the conduction-band bottom.", "Counting from the valence-band top, the study from r²SCAN's energies, in HSE06's gap of 5.1 eV, has (+5/+4) at 3.75 eV; (+4/+2) at 3.93 eV; (+2/+1) at 3.98 eV; (+1/0) at 4.15 eV; (0/−1) at 4.38 eV; (−1/−2) at 4.94 eV. That puts (+5/+4) 1.40 eV, (+4/+2) 1.21 eV, (+2/+1) 1.17 eV, (+1/0) 0.99 eV, (0/−1) 0.76 eV and (−1/−2) 0.20 eV below HSE06's conduction-band bottom.", "At a charge of +4, with one unpaired electron and 74% of the atoms' spin on one Ta, it has 6 O at 1.97 to 2.11 Å, and one Ga atom has moved 2.5 Å away from it. At a charge of +1, it has 6 O at 1.98 to 2.16 Å. At a charge of +5, it has 6 O at 1.91 to 2.06 Å, and one Ga atom has moved 2.5 Å away from it. At a charge of 0, with one unpaired electron and 78% of the atoms' spin on two Ta, it has 6 O at 2.08 to 2.17 Å and 1 Ga at 2.48 Å. At a charge of −1, it has 6 O at 2.12 to 2.17 Å.", "At a charge of +3 it can rearrange, but the best such structure that was found misses being stable by 0.26 eV where it comes nearest: it has 6 O at 2.01 to 2.04 Å.", "The defect's own relaxation in DD-RSH-CAM gained 0.10 eV at +5, 0.08 eV at +4, 0.05 eV at +3, 0.04 eV at +2, 0.26 eV at +1, 0.10 eV at 0, 0.09 eV at −1, 0.08 eV at −2 and 0.14 eV at −3.", "At a charge of +4 the defect can capture a hole from the valence-band top, which frees 4.32 eV. The atoms then move, by 1.7 amu^½ Å in mass-weighted distance, and give 0.95 eV to phonons, so the emission peaks at 3.37 eV. Of that relaxation, 0.36 eV is the correction for the cell's size, mostly for the ions' polarisation beyond it. The motion and its forces are only those within the cell. By the forces that set off that motion, the phonons' mean energy is 89 meV, and so the Huang–Rhys factor is 11. That makes the band 0.68 eV wide at half its height in the cold, and 0.71 eV at 300 K. The two states' parabolas cross 3.0 eV up, which is the classical barrier to capture without light. Any error in DD-RSH-CAM's gap passes into these energies. Stiff modes rule the phonons' mean energy, so the Huang–Rhys factor is a lower bound. This isn't the light of a transition within Ta's own d or f shells, which wasn't calculated. This hybrid's light wasn't checked against measurement.", "Where Ta has a partly filled d or f shell, its levels are less sure, since its starting structures and spins come from semilocal functionals, and a hybrid too can misplace such a shell. At a charge of +5 the correction for the cell's size is 2.8 eV. It takes the charge as a point, and hasn't been tested here at so high a charge, so what rests on that state is less sure than usual.", "Each charge's spin was chosen at a k-point that splits degenerate levels, and in PBEsol unless another came close there, so a higher one may be the true one. Only its likeliest places were calculated, so a lower one may have been missed. At a charge of +4 and +5 it has pushed one Ga so far that it may have taken that atom's site, and left that atom as the interstitial. The two may then cost less apart. Only the nearest neighbours are listed, so longer bonds may be left out.", "In r²SCAN another spin lay about as low at a charge of +1. The hybrid may not have been run with that spin, so such a charge may be more stable than it seems here.", "The charge 0 is stable by only 0.04 eV, which is within this method's error, so it may not be stable at all. In the study in r²SCAN, the last electron at a charge of −2 and −3 is bound hardly more deeply, if at all, than one that traps itself in the perfect crystal, which gains 0.27 eV with its self-interaction avoided. So it may belong or pass to the host, and those charges may not be stable."]}, "run_times": {"this_property": ["Our DFT code, r²SCAN DFPT permittivity and Born charges with their ground state (12 atoms, 72 k-points, further k-points of its own for the field's response): 9 s on 16 vCPUs (AMD EPYC).", "Our DFT code, RPA@r²SCAN dielectric matrix at one q-point with its ground state (12 atoms, 4 k-points, 1,142 empty bands, 150 eV screening cutoff): 16 s on 16 vCPUs (AMD EPYC).", "Our DFT code, DD-RSH-CAM single point (12 atoms, 48 k-points): 25 s on 16 vCPUs (AMD EPYC).", "Our DFT code, DD-RSH-CAM's screened stand-in single point with band energies (12 atoms, 48 k-points, bands at 11 k-points): 72 s on 16 vCPUs (AMD EPYC).", "Our DFT code, r²SCAN single point (12 atoms, 72 k-points): 7 s on 4 vCPUs (Intel Xeon 6975P-C).", "Our DFT code, HSE06 single point with band energies (12 atoms, 48 k-points, bands at 11 k-points): 92 s on 16 vCPUs (AMD EPYC).", "Our DFT code, r²SCAN single point with band energies (12 atoms, 160 k-points, bands at 4 k-points): 10 s on 4 vCPUs (AMD EPYC).", "Our DFT code, r²SCAN DFPT Γ-point phonons, permittivity and Born charges with their ground state (12 atoms, 72 k-points, further k-points of its own for the field's response): 22 s on 16 vCPUs (AMD EPYC).", "pydefect, finite-size charge corrections, 73 runs: 2 to 3 s each on 4 vCPUs, summing to 2.8 min.", "Its runs, timed or not, include those on the perfect crystal, and the semilocal search for the defect's structures."]}}